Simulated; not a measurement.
{"fragment": "IrO(EtCp)", "formula": "IrC7H9O", "abbreviations": {"EtCp": "ethylcyclopentadienyl, C7H9"}, "face": "Ir(211)", "about": "Part of a network of reactions for the thermal atomic layer deposition of Ir on itself. The slab was cut from the crystal at rev-vdW-DF2's lattice (a = 3.859 Å), and is 8.5 Å thick, with its lowest 50% of atoms held. It has (111) terraces three atoms wide, between (100) steps. In rev-vdW-DF2's tests of this slab with Cl, CO and an adatom, a finer k-mesh than the energies' moved an energy of adsorption by up to 0.008 eV (0.4%), a wider cell (where the site was the same) by 0.009 eV (0.5%), and more held layers by 0.02 eV (1.2%), where the percentages are of those energies' mean size.", "method": "Plane-wave PAW DFT. rev-vdW-DF2 made the structures and vibrations, from starts that learned potentials proposed, and r²SCAN+rVV10, optB88-vdW and RPBE are single points on those structures. optB88-vdW is close kin to rev-vdW-DF2, so their agreement shows little, and RPBE has no dispersion, so it binds large fragments too weakly. A star marks what is adsorbed. Each fragment is alone in its cell on a clean face, where a film that grows is crowded and rough. Energies are electronic, with no zero-point energy unless they say so. The slab is Ir72, with its lowest 36 atoms held, in a cell of 1.09 nm² by 25 Å, with a dipole correction. Its k-mesh is 2×2 shifted for structures and 3×3 shifted for energies, which are extrapolated from a Gaussian smearing of 0.2 eV. Each energy had a search for lower electronic states. rev-vdW-DF2's also tested for a magnet, and the other methods have spin only where it found one. Free molecules and solids were relaxed in rev-vdW-DF2 too, in cells and meshes of their own, and each method has one cutoff for them and the slab. Atoms count as bonded within 1.22 times the sum of their covalent radii plus 0.1 Å, and hollows of different stacking aren't told apart. Wavenumbers are with the slab held still, so by the reduced mass the stretch of a bond to one of its atoms is too low, by up to about half where that atom is much the lighter.", "search": "The learned potential PET-MAD relaxed 112 starts, which were made by docking it at random sites. It then tried 96 changes to the lowest. Another learned potential relaxed 144 more starts. DFT relaxed 5 of the proposed structures.", "known_errors": ["Against 9 binding energies of H, O and small molecules on Ru, Rh and Ir, derived from measurements, the mean absolute error was 0.33 eV (29% of the mean size) in rev-vdW-DF2, 0.49 (43%) in r²SCAN+rVV10, 0.33 (29%) in optB88-vdW and 0.29 (25%) in RPBE. In rev-vdW-DF2, all of them were too strong. RPBE's error is mostly that of NH₃ and two alkanes, which it binds too weakly or not at all. In rev-vdW-DF2, 7 differences between them of over 0.2 eV (0.61 on average) were 25% off, and 100% had the right sign. So rev-vdW-DF2 missed our pass mark (0.2 eV and 25%, with differences under 50% off and 85% right in sign). Trends between faces are barely tested. No measured case had a halogen, a precursor or a large ligand, or was on Mo or a compound.", "In all 26 whole reactions that were checked against tabulated enthalpies (of metal halides, carbonyls and RuO₄), all four methods put the way from the gaseous precursor to the film too far uphill, by a mean 1.6 to 1.9 eV a molecule (47% to 57% of the mean size). Their spread doesn't show this error, and how it's shared among the steps is unknown.", "A random 75 early fragments were searched again, about three times as hard and from another seed. In rev-vdW-DF2 that found a state over 0.1 eV lower (3% of a mean formation energy) in 6 of them, by at most 0.8 eV. The larger ones among them had had about 50 to 65 starts on PET-MAD, where later ones have 112."], "first_starts_that_became_something_else_on_PET-MAD": {"Ir(EtCp)* + O*": 7, "IrO* + (EtCp)*": 1, "IrO(cyclo[C(CH2CH3)CHCCHCH])* + H*": 1}, "formation_energy_eV": {"reaction": "Ir(solid) + 7 CH4(g) + H2O(g) → IrO(EtCp)* + 10.5 H2(g)", "rev-vdW-DF2": 5.28, "r²SCAN+rVV10": 5.78, "optB88-vdW": 5.29, "RPBE": 8.01, "range": "2.73 eV, 45% of their mean size (0.50 eV without RPBE)", "signs": "agree"}, "in_rev-vdW-DF2": {"bonded": "Ir to 5 Ir; C to 1 Ir (×4); O to 1 Ir", "bonds_to_the_slab_Å": {"Ir1–Ir(s)": [2.56, 2.56, 2.68, 2.68, 2.69], "C9–Ir(s)": [2.3], "C10–Ir(s)": [2.19], "C12–Ir(s)": [2.21], "C14–Ir(s)": [2.24], "O18–Ir(s)": [2.04]}, "own_bonds_Å": {"C2–C6": 1.53, "C6–C9": 1.51, "C9–C10": 1.44, "C10–C12": 1.49, "C12–C14": 1.43, "Ir1–C16": 2.12, "C9–C16": 1.49, "C14–C16": 1.48, "Ir1–O18": 1.89}, "bader_charge_e": -0.34, "bader_charges_e": {"Ir1": 0.47, "C2": 0.02, "C6": 0.07, "C9": -0.07, "C10": -0.09, "C12": -0.08, "C14": -0.08, "C16": -0.12, "O18": -0.75}, "work_function_eV": {"clean": 5.53, "with_it": 4.46}, "d_band_centre_of_the_bonded_atoms_when_clean_eV": -2.1, "largest_move_of_a_slab_atom_Å": 0.2, "wavenumbers_cm-1": "63 86 104 114 123 133 135 147 163 221 266 332 362 376 394 423 575 604 611 651 755 762 790 831 840 877 903 941 954 959 1029 1036 1044 1132 1179 1237 1263 1283 1306 1340 1364 1387 1404 1440 1441 2881 2925 2928 2993 3011 3032 3083 3097 3112", "poses_and_their_eV_above_it_on_the_structures_mesh": [["Ir to 5 Ir; C to 1 Ir (×4); O to 1 Ir", 0.0], ["Ir to 5 Ir; C to 1 Ir (×3); O to 1 Ir", 0.08], ["Ir to 3 Ir; C to 1 Ir (×4); O to 1 Ir", 0.25], ["Ir to 4 Ir; C to 1 Ir (×4); O to 2 Ir", 0.41], ["Ir to 5 Ir; C to 1 Ir (×2); O to 1 Ir", 0.46]], "structure_Å": "Ir1 0.00 0.00 0.70; C2 -2.32 1.86 2.88; H3 -2.91 2.59 3.45; H4 -1.27 1.96 3.19; H5 -2.38 2.14 1.81; C6 -2.85 0.45 3.11; H7 -3.91 0.39 2.80; H8 -2.83 0.22 4.19; C9 -2.08 -0.65 2.43; C10 -2.61 -1.94 2.06; H11 -3.64 -2.24 2.26; C12 -1.49 -2.92 2.04; H13 -1.65 -3.98 2.21; C14 -0.28 -2.22 2.38; H15 0.62 -2.68 2.78; C16 -0.61 -0.78 2.58; H17 -0.09 -0.21 3.35; O18 1.12 1.35 1.40; Ir(s) -1.06 0.97 -1.42; Ir(s) 1.15 -0.84 -1.42; Ir(s) 1.49 1.84 -0.54; Ir(s) -2.49 -0.84 0.17; Ir(s) -0.35 -2.61 0.17"}, "notes_on_the_results": {"doubts": ["It has a ring that lies on the slab, and holds its Ir by only one carbon, so it's well on the way to splitting."]}, "run_times": ["a search for a fragment's poses with the learned potential PET-MAD (90 atoms): 907 s on 16 vCPUs (AMD EPYC).", "relaxations with a learned potential, and not DFT (90 atoms): 35 s on one shared H100.", "rev-vdW-DF2 relaxation of a slab, 6 runs (72 to 90 atoms): 37 to 649 s each on 16 vCPUs (AMD EPYC, Intel Xeon).", "rev-vdW-DF2 single point on a slab, with a search for lower electronic states, 4 runs (72 to 90 atoms): 23 to 480 s each on 16 vCPUs (AMD EPYC, Intel Xeon).", "r²SCAN+rVV10 single point on a slab, with a search for lower electronic states, 2 runs (72 to 90 atoms): 120 to 295 s each on 16 vCPUs (AMD EPYC, Intel Xeon).", "optB88-vdW single point on a slab, with a search for lower electronic states, 2 runs (72 to 90 atoms): 48 to 372 s each on 16 vCPUs (AMD EPYC, Intel Xeon).", "RPBE single point on a slab, with a search for lower electronic states, 2 runs (72 to 90 atoms): 37 to 86 s each on 16 vCPUs (AMD EPYC).", "rev-vdW-DF2 force constants of an adsorbate by finite differences in the DFT code, 3 runs (90 atoms): 592 to 687 s each on 16 vCPUs (AMD EPYC)."]}